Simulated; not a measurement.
{"formula": "Ag2PbO2", "space_group": "C2/c", "property": "relaxed structure and formation energy", "method": {"name": "r²SCAN", "program": "dft", "known_error": "On oxides and halides in our tests, it missed measured formation enthalpies by 0.07 eV per atom and volumes by 1% on average. Its competing phases and elements may have used any of our builds. Put on one zero, their energies agreed within 0.13 meV per atom in nine of ten, but about one magnetic run in fifty ended in another state."}, "notes": ["The values with spin–orbit coupling rest on a further run, with no atom moved. All the others leave it out. In our tests on four compounds of Pb, formation energies lay 0.12 eV per atom below measured enthalpies on average without the coupling, and 0.03 below with it.", "The hull is built from a list of measured and predicted phases of these elements, in the same method. Most of those were relaxed by a learned potential and then loosely by DFT, which in a few left the potential's cell as it was.", "In our tests the cohesive energies of 22 transition metals missed by 0.4 eV per atom on average, and a compound carries its elements' errors in proportion.", "Without spin–orbit coupling, which lowers free atoms of Tl, Pb, Bi and Po, the cohesive energy is too high.", "A label such as Ag1 counts that element's sites, in the structure's order.", "The formation energy is relative to fcc Ag, fcc Pb and O₂ molecules.", "Our list of phases has no other structure of this formula, so none was compared.", "r²SCAN puts Cu's and Ag's filled d levels too high, so such a compound's gap is typically 0.8 to 1.5 eV too narrow, and can close."], "caution": "Some of these results are doubtful; see the notes after them.", "values": {"formation_energy_eV_per_atom": -0.634, "energy_above_hull_meV_per_atom": 0, "cohesive_energy_eV_per_atom": 3.48, "band_gap_eV": 1.58, "gap_is_direct": false, "least_direct_gap_eV": 1.92, "density_g_per_cm3": 8.55, "volume_Å3_per_atom": 17.67, "magnetic_order": "none", "formation_energy_with_spin_orbit_eV_per_atom": -0.584, "band_gap_with_spin_orbit_eV": 1.51, "least_direct_gap_with_spin_orbit_eV": 1.84, "dimensions_of_bonding": 3, "is_polar": false, "nearest_neighbours_Å": {"Ag–O": 2.1, "Pb–O": 2.24}, "neighbours": {"Ag1": "2 O at 2.10 Å (180° apart) and 6 Ag (2 at 3.04, 2 at 3.11 and 2 at 3.20 Å)", "Ag2": "2 O at 2.10 Å (180° apart) and 6 Ag (2 at 3.11, 2 at 3.20 and 2 at 3.27 Å)", "Pb": "4 O (2 at 2.24 and 2 at 2.44 Å) [PbO₄, all to one side, with angles of 75, 86, 92 and 153°]", "O": "2 Ag at 2.10 Å and 2 Pb at 2.24 and 2.44 Å"}, "shortest_distances_of_other_pairs_Å": {"Ag–Pb": 3.57, "Pb–Pb": 3.71}, "lowest_mixture_of_other_formulas": [{"formula": "Ag5Pb2O6", "space_group": "P-31m", "share_of_atoms": 0.52, "formation_energy_eV_per_atom": -0.571, "structure_is_from": "the Materials Project"}, {"formula": "Pb3O4", "space_group": "P4_2/mbc", "share_of_atoms": 0.28, "formation_energy_eV_per_atom": -1.166, "structure_is_from": "the Materials Project"}, {"formula": "Ag", "share_of_atoms": 0.2}], "energy_above_that_mixture_meV_per_atom": -11}, "measured": ["Measured at an unlisted temperature: a = 8.651 Å, b = 8.715 Å, c = 6.082 Å and β = 130.86° (Acta Chemica Scandinavica, 1950; COD 1509689). The relaxed volume is 1.9% larger. In the measured cell, the relaxed fractional coordinates put every atom within 0.07 Å of its measured place.", "Measured: volume 17.30 Å³/atom (diffraction).", "Measured: volume 17.34 Å³/atom (diffraction)."], "structure": {"cell": {"a": 9.174, "b": 8.901, "c": 6.084, "beta": 134.66}, "sites": [["Ag", "4a", 0, 0, 0], ["Ag", "4c", 0.25, 0.25, 0], ["Pb", "4e", 0, 0.3811, 0.25], ["O", "8f", 0.1915, 0.4451, 0.1209]], "relaxed_in": "r²SCAN", "before_relaxation": {"source": "a measured one from the Crystallography Open Database", "space_group": "C2/c", "cell": {"a": 8.651, "b": 8.715, "c": 6.082, "beta": 130.86}, "sites": [["Ag", "4a", 0, 0, 0], ["Ag", "4c", 0.25, 0.25, 0], ["Pb", "4e", 0, 0.375, 0.25], ["O", "8f", 0.196, 0.445, 0.135]]}}, "notes_on_the_results": {"notes": ["DFT reaches this structure both by itself and after a learned potential has taken the relaxation's first steps. No distortion of lower symmetry was looked for, except any that an order of spins or orbitals brings, so the crystal may be unstable against one.", "Its cell's a ends 6% longer than in the measured structure from which it began, which is beyond the usual error.", "Through its 4 O, Pb shares edges with 2 Pb. That count leaves out Ag.", "The relaxed crystal is itself among the listed phases, one from the Materials Project, and the Materials Project or the COD lists a sample in its space group.", "No moments survive from a start with parallel spins.", "The band gap is indirect, from a point near k = (0.56, 0, −0.15) to the zone-boundary point k = (0, 1, 0). The least direct gap lies at the zone-boundary point k = (0, 1, 0). Here k is in the reciprocal axes of the conventional cell."]}, "run_times": {"relaxation_and_ground_state": ["r²SCAN single point, 4 runs (10 atoms): from 9 s (36 k-points) to 22 s (6×6×6 k-mesh) on 4 vCPUs (AMD EPYC), summing to 58 s.", "r²SCAN relaxation, 3 runs (10 atoms): from 8 s (36 k-points, 2 steps) to 10 s (36 k-points, 5 steps) on 4 vCPUs (AMD EPYC), summing to 28 s.", "r²SCAN single point with band energies (10 atoms, 60 k-points, bands at 120 k-points): 7 s on 16 vCPUs (AMD EPYC).", "r²SCAN single point with band energies (10 atoms, 60 k-points, bands at 15 k-points): 10 s on 4 vCPUs (AMD EPYC).", "r²SCAN+SOC single point with band energies (10 atoms, 36 k-points, bands at 13 k-points): 10 s on 16 vCPUs (AMD EPYC).", "Together these used 11 vCPU-minutes."]}}